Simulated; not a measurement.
{"formula": "KCo2Se2", "space_group": "I4/mmm", "property": "effective masses", "method": {"name": "r²SCAN without spin–orbit coupling or phonons, as the bare bands' conductivity masses, averaged over each edge's carriers at 300 K", "program": "The DFT code and BoltzTraP2 26.3.1", "known_error": "We have no test on magnets or on bands as narrow as its electrons', whose masses depend strongly on the functional, and whose real carriers often hop as small polarons."}, "notes": ["A carrier's mass is the harmonic mean over directions.", "The distance to the next band is the least at one k-point, among the states within 0.1 eV of the edge.", "The masses are averaged over magnetic domains.", "The moments are held in their order, which a real crystal may have lost at 300 K. Another order, even of nearly the same energy, can halve or double a heavy mass.", "The magnetic cell is 4 times as large as the crystal's primitive cell. That folds the bands, so the next band can be the same one, brought from another wavevector.", "The remaining notes are on the crystal's structure and ground state.", "r²SCAN's large moments can open a gap in a chalcogenide or pnictide of Fe, Co or Ni that is really a metal, as FeSe is, though a real gap may also be over twice as wide.", "r²SCAN can choose the wrong magnetic order, or give one to a crystal that really has none.", "r²SCAN puts the magnetic metals Cr, Fe and Co too low in energy beside many of their compounds, so this crystal's energy above the hull may be too high."], "caution": "Some of these results are doubtful; see the notes after them.", "structure": {"cell": {"a": 3.817, "c": 14.336}, "sites": [["K", "2a", 0, 0, 0], ["Co", "4d", 0, 0.5, 0.25], ["Se", "4e", 0, 0, 0.3561]], "relaxed_in": "r²SCAN", "starting_structure": "a calculated one from the Materials Project"}, "values": {"electron_mass_mₑ": 7.4, "electron_masses_by_direction_mₑ": {"in the ab plane": 5.3, "along c": 30}, "electron_density_of_states_mass_mₑ": 13, "effective_density_of_conduction_states_at_300_K_per_cm3": 1.1e+21, "distance_to_the_next_conduction_band_of_its_spin_eV": 0.0, "hole_mass_mₑ": 1.6, "hole_masses_by_direction_mₑ": {"in the ab plane": 2.0, "along c": 1.1}, "hole_density_of_states_mass_mₑ": 2.5, "effective_density_of_valence_states_at_300_K_per_cm3": 9.9e+19, "distance_to_the_next_valence_band_of_its_spin_eV": 0.09}, "ground_state": {"method": "r²SCAN", "program": "dft", "energy_above_hull_meV_per_atom": 45, "magnetic_order": "antiferromagnetic", "kind_of_order_is_decided_in_this_method": false}, "notes_on_the_results": {"notes": ["HSE06 puts a band edge in another valley, so the masses may differ from these.", "The gap of these bands, 0.47 eV, is well under HSE06's, 1.20, but HSE06 can overstate the gaps of such compounds, so either may be the nearer.", "The real crystal may be a metal, without these band edges.", "The remaining notes are on the crystal's structure and ground state.", "In its magnetic order, a distortion strains the crystal by up to 0.4% and shifts atoms by up to 0.09 Å, which is averaged out in the structure that is given."]}, "run_times": {"this_property": ["r²SCAN single point with band energies, 6 runs (20 atoms, 288 k-points, spin-polarised): from 30 s (bands at 1 k-point) to 2.2 min (bands at 320 k-points) on 16 vCPUs (AMD EPYC), summing to 8.5 min.", "BoltzTraP2, band interpolation and Boltzmann transport (20 atoms, 18 bands, 445 irreducible k-points): 6 s on 4 vCPUs (Intel Xeon).", "Together these used 2.3 vCPU-hours."]}}